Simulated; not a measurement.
{"formula": "LiNbO3", "space_group": "R-3", "property": "band gap", "method": {"name": "HSE06, without phonons or spin–orbit coupling, but for the values that name the coupling", "program": "dft", "known_error": "In our tests on 35 oxides of early transition metals to which it gave over 4 eV, HSE06's gap was always wider than the measured one, mostly an edge of absorption, by 1.0 eV on average."}, "notes": ["HSE06's band edges were sought on its k-mesh, at points where the ground state's bands lie at or near their edges, and where its own levels pointed to a narrower gap. So a place that symmetry doesn't fix is usually taken from those bands, and is only rough.", "Coordinates of k are in the reciprocal axes of the conventional cell.", "The remaining notes are on the crystal's structure and ground state.", "A real form can lie above another if it is made at high pressure or temperature. DFT can also misrank two forms, as r²SCAN puts rutile above anatase, and hcp Co above bcc."], "values": {"band_gap_eV": 5.5, "gap_type": "direct", "valence_top_at": "near k = (0.5, −0.47, 0.37)", "conduction_bottom_at": "near k = (0.5, −0.47, 0.37)", "least_direct_gap_eV": 5.5, "band_gap_with_spin_orbit_eV": 5.5}, "measured": ["Measured on LiNbO3 (trigonal, R3c): band gap 4.2 eV (single crystal).", "Measured on LiNbO3 (R3c): band gap 4.0 eV (approximate value).", "Measured on LiNbO3 (R3c): optical gap 3.91 eV (UV absorption edge at an absorption coefficient of 20 cm-1).", "Measured on LiNbO3 (R3c): smallest direct gap 4.0 eV (single crystal, 298 K, direct transition)."], "structure": {"cell": {"a": 5.209, "c": 14.219}, "sites": [["Li", "6c", 0, 0, 0.1433], ["Nb", "6c", 0, 0, 0.3562], ["O", "18f", 0.029, 0.3173, 0.2556]], "relaxed_in": "r²SCAN", "starting_structure": "a measured one from the Crystallography Open Database"}, "ground_state": {"method": "r²SCAN", "program": "dft", "energy_above_hull_meV_per_atom": 31, "band_gap_eV": 4.42, "magnetic_order": "none"}, "notes_on_the_results": {"notes": ["Spin–orbit coupling doesn't change the gap in r²SCAN on this structure, and so is taken not to change HSE06's.", "The remaining notes are on the crystal's structure and ground state.", "The crystal lies 31 meV per atom above another structure of this formula, a measured one (COD 2101175) in space group R3c."]}, "run_times": {"this_property": ["HSE06 single point with band energies (10 atoms, 4×4×4 k-mesh, bands at 3 k-points): 17 s on 16 vCPUs (AMD EPYC).", "r²SCAN+SOC single point with band energies (10 atoms, 98 k-points, with a search for the band edges): 52 s on 16 vCPUs (AMD EPYC).", "Together these used 18 vCPU-minutes.", "Of these, the runs added for a study of the band edges with spin–orbit coupling used 14 vCPU-minutes."]}}